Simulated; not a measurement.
{"formula": "Sc2NiPtSb2", "space_group": "Pm", "property": "relaxed structure and formation energy", "method": {"name": "r²SCAN", "program": "dft", "known_error": "On compounds other than oxides and halides in our tests, it missed measured formation enthalpies by 0.06 eV per atom and volumes by 1.6% on average. Its competing phases and elements may have used any of our builds. Put on one zero, their energies agreed within 0.13 meV per atom in nine of ten, but about one magnetic run in fifty ended in another state."}, "notes": ["A learned potential took the relaxation's first steps, and DFT finished it. No distortion of lower symmetry was looked for, except any that an order of spins or orbitals brings, so the crystal may be unstable against one.", "The values with spin–orbit coupling rest on a further run, with no atom moved. All the others leave it out.", "The hull is built from a list of measured and predicted phases of these elements, in the same method. Most of those were relaxed by a learned potential and then loosely by DFT, which in a few left the potential's cell as it was.", "In our tests the cohesive energies of 22 transition metals missed by 0.4 eV per atom on average, and a compound carries its elements' errors in proportion.", "A label such as Sc1 counts that element's sites, in the structure's order.", "Our list of phases has no other structure of this formula, so none was compared.", "Its band edges weren't searched for again with spin–orbit coupling, so its gap with that may be too wide. Its two gaps alone don't show whether spin–orbit coupling has inverted the bands.", "With spin–orbit coupling a gap in r²SCAN is usually too narrow, unless the bands are inverted, so it needn't be nearer the real one than the gap without."], "caution": "Some of these results are doubtful; see the notes after them.", "structure": {"cell": {"a": 7.633, "b": 4.397, "c": 14.588, "beta": 99.86}, "sites": [["Sc", "1a", 0, 0, 0], ["Sc", "1a", 0.2443, 0, 0.7513], ["Sc", "1a", 0.4929, 0, 0.5023], ["Sc", "1a", 0.7465, 0, 0.2438], ["Sc", "1b", 0.0025, 0.5, 0.5029], ["Sc", "1b", 0.2449, 0.5, 0.2439], ["Sc", "1b", 0.4996, 0.5, 0.0026], ["Sc", "1b", 0.7553, 0.5, 0.7542], ["Ni", "1a", 0.1847, 0, 0.5648], ["Ni", "1a", 0.6867, 0, 0.0607], ["Ni", "1a", 0.9383, 0, 0.8153], ["Ni", "1b", 0.185, 0.5, 0.0603], ["Pt", "1a", 0.4335, 0, 0.3103], ["Pt", "1b", 0.4366, 0.5, 0.8144], ["Pt", "1b", 0.6861, 0.5, 0.565], ["Pt", "1b", 0.9352, 0.5, 0.3108], ["Sb", "1a", 0.1237, 0, 0.3805], ["Sb", "1a", 0.3706, 0, 0.1178], ["Sb", "1a", 0.6349, 0, 0.8791], ["Sb", "1a", 0.8836, 0, 0.6309], ["Sb", "1b", 0.1168, 0.5, 0.878], ["Sb", "1b", 0.3633, 0.5, 0.6241], ["Sb", "1b", 0.6228, 0.5, 0.375], ["Sb", "1b", 0.8721, 0.5, 0.1182]], "relaxed_in": "r²SCAN", "before_relaxation": {"source": "a calculated one from the Open Quantum Materials Database", "space_group": "Pm", "cell": {"a": 7.675, "b": 4.422, "c": 14.67, "beta": 99.86}, "sites": [["Sc", "1a", 0, 0, 0], ["Sc", "1a", 0.2446, 0, 0.7512], ["Sc", "1a", 0.4941, 0, 0.5021], ["Sc", "1a", 0.7473, 0, 0.2439], ["Sc", "1b", 0.0033, 0.5, 0.5028], ["Sc", "1b", 0.2457, 0.5, 0.2439], ["Sc", "1b", 0.4995, 0.5, 0.0025], ["Sc", "1b", 0.7553, 0.5, 0.7541], ["Ni", "1a", 0.1857, 0, 0.5647], ["Ni", "1a", 0.6867, 0, 0.0607], ["Ni", "1a", 0.9383, 0, 0.8151], ["Ni", "1b", 0.185, 0.5, 0.0603], ["Pt", "1a", 0.4344, 0, 0.3102], ["Pt", "1b", 0.4366, 0.5, 0.8143], ["Pt", "1b", 0.6871, 0.5, 0.565], ["Pt", "1b", 0.9362, 0.5, 0.3108], ["Sb", "1a", 0.1247, 0, 0.3804], ["Sb", "1a", 0.3709, 0, 0.1178], ["Sb", "1a", 0.6348, 0, 0.879], ["Sb", "1a", 0.8843, 0, 0.6307], ["Sb", "1b", 0.1168, 0.5, 0.8779], ["Sb", "1b", 0.3642, 0.5, 0.624], ["Sb", "1b", 0.6237, 0.5, 0.375], ["Sb", "1b", 0.8722, 0.5, 0.1182]]}}, "values": {"formation_energy_eV_per_atom": -1.132, "energy_above_hull_meV_per_atom": 14, "cohesive_energy_eV_per_atom": 5.05, "band_gap_eV": 0.24, "gap_is_direct": false, "least_direct_gap_eV": 0.41, "density_g_per_cm3": 8.09, "volume_Å3_per_atom": 20.1, "magnetic_order": "none", "formation_energy_with_spin_orbit_eV_per_atom": -1.123, "band_gap_with_spin_orbit_eV": 0.13, "least_direct_gap_with_spin_orbit_eV": 0.31, "dimensions_of_bonding": 3, "is_polar": true, "nearest_neighbours_Å": {"Ni–Sb": 2.61, "Sc–Ni": 2.63, "Sc–Pt": 2.7, "Pt–Sb": 2.71}, "neighbours": {"Sc1": "4 Ni (1 at 2.65, 2 at 2.68 and 1 at 2.69 Å) and 6 Sb (1 at 3.03, 1 at 3.05 and 4 at 3.06 Å)", "Sc2, Sc5 and Sc8": "2 Ni at 2.66 to 2.68 Å, 2 Pt at 2.72 to 2.76 Å and 6 Sb at 3.00 to 3.26 Å", "Sc3, Sc4 and Sc6": "1 Ni at 2.63 to 2.66 Å, 3 Pt at 2.71 to 2.76 Å and 6 Sb at 3.06 to 3.24 Å", "Sc7": "3 Ni at 2.68 Å, 1 Pt at 2.70 Å and 6 Sb at 3.03 to 3.17 Å", "Ni1, Ni2, Ni3 and Ni4": "4 Sb at 2.61 to 2.68 Å and 4 Sc at 2.63 to 2.69 Å", "Pt1, Pt2, Pt3 and Pt4": "4 Sb at 2.71 to 2.77 Å and 4 Sc at 2.70 to 2.76 Å", "Sb1": "1 Ni at 2.65 Å, 3 Pt at 2.73 Å and 6 Sc (1 at 3.06, 2 at 3.07 and 3 at 3.21 Å)", "Sb2 and Sb8": "3 Ni at 2.67 to 2.68 Å, 1 Pt at 2.77 Å and 6 Sc at 3.03 to 3.13 Å", "Sb3, Sb4 and Sb6": "2 Ni at 2.61 to 2.65 Å, 2 Pt at 2.74 to 2.75 Å and 6 Sc at 3.00 to 3.26 Å", "Sb5": "3 Ni (1 at 2.62 and 2 at 2.66 Å), 1 Pt at 2.76 Å and 6 Sc at 3.03 to 3.17 Å", "Sb7": "4 Pt (3 at 2.71 and 1 at 2.73 Å) and 6 Sc at 3.15 to 3.18 Å"}, "lowest_mixture_of_other_formulas": [{"formula": "ScNiSb", "space_group": "F-43m", "share_of_atoms": 0.5, "formation_energy_eV_per_atom": -0.986, "structure_is_from": "the Materials Project"}, {"formula": "ScPtSb", "space_group": "F-43m", "share_of_atoms": 0.5, "formation_energy_eV_per_atom": -1.306, "structure_is_from": "the Materials Project"}], "energy_above_that_mixture_meV_per_atom": 14}, "notes_on_the_results": {"notes": ["With a gap as narrow as this crystal's, r²SCAN can put the wrong valley lowest, as it does in Ge.", "The formation energy is relative to hcp Sc (ferromagnetic in r²SCAN, unlike the real metal; the moments lower that metal by about 40 meV per Sc atom), ferromagnetic fcc Ni, fcc Pt and rhombohedral Sb.", "No moments survive from a start with parallel spins.", "The band gap is indirect, from Γ to the zone-boundary point k = (0.5, 0.5, −0.5). The least direct gap lies at Γ. Here k is in the reciprocal axes of the conventional cell.", "Without spin–orbit coupling, a narrow gap in r²SCAN of a compound of Sb, Te, Hg or Tl can be too wide as well as too narrow."]}, "run_times": {"relaxation_and_ground_state": ["The learned potential PET-OMat, first guess at the structure, which DFT may not use (24 atoms): 7 s on 4 vCPUs (Intel Xeon).", "r²SCAN single point, 4 runs (24 atoms): from 20 s (30 k-points, spin-polarised, light settings) to 25 s (84 k-points) on 16 vCPUs (AMD EPYC), summing to 92 s.", "r²SCAN single point, 2 runs (24 atoms, 30 k-points): 29 s (light settings) and 33 s on 4 vCPUs (AMD EPYC).", "r²SCAN relaxation (24 atoms, 40 k-points, 4 steps): 34 s on 16 vCPUs (AMD EPYC).", "r²SCAN single point with band energies, 2 runs (24 atoms, 60 k-points): 21 s (bands at 10 k-points) and 55 s (bands at 92 k-points) on 16 vCPUs (AMD EPYC).", "r²SCAN+SOC single point with band energies (24 atoms, 30 k-points, bands at 12 k-points): 67 s on 16 vCPUs (AMD EPYC).", "Together these used 76 vCPU-minutes."]}}